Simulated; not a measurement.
{"material": "amorphous HfSiO₄", "defect": "S in place of O", "method": "These results are calculated by density functional theory, in the hybrid HSE06 unless a key names another functional. The film is modelled by 6 periodic cells, with no surface, which were chosen from 8 for a low energy, a wide gap and few dangling bonds. First the learned potential PET-MAD-S 1.6 quenched them from the melt at about 70 K/ps, with springs to keep hot anions from pairing. r²SCAN then aged each by keeping whichever of over 100 local disturbances lowered it, and r²SCAN+rVV10 relaxed it to zero stress. Plain r²SCAN then relaxed its atoms once more. Each site is a random O atom of a cell. The film only relaxes about the defect, and isn't melted or annealed with it, so an impurity that was there during growth may be bonded otherwise. Our plane-wave PAW DFT code relaxed each charge at fixed volume and spin, first in r²SCAN (500 eV) from distorted starts and from the neighbouring charges' structures, and then in HSE06 (450 eV) from the best of those, at Γ. Spin–orbit coupling and zero-point motion are left out. Charged cells have Kumagai and Oba's correction, and vertical levels that of Gake et al., both in our own code, with the film's dielectric constants from perturbation theory in r²SCAN, at Γ in one to three of its cells.", "known_error": "In our tests, mostly on vacancies, H and main-group guests in oxides and nitrides, a site's thermodynamic level in HSE06 moved by 0.05 eV in VASP at the same structures (root mean square), by 0.2 in a cell four times as large, and by 0.2 with 60% more starts, which moved a mean of six sites by 0.1. Most hardly moved, and a few by 1 eV or more. Those starts moved HSE06's vertical levels by 0.4 eV, and formation energies in both HSE06 and r²SCAN by 0.2, apart from two sites in Si₃N₄. Where we compared them, HSE06's gaps of such cells lay from about 1.5 eV under measured ones (SiO₂ and AlN) to about 1 over (Nb₂O₅), so whether a level near an edge is in a real film's gap isn't settled.", "check_against_measurements": "In HSE06, eleven vertical levels in amorphous oxides were 0.9 eV from measured absorption, photoemission and detrapping energies (root mean square), which misses our bar of 0.6, though an absorption also has the attraction that these leave out. The error in a change was 1.2 eV, against 2.1 for predicting none. HSE06's thermodynamic levels in two silicate glasses failed against redox potentials in melts: under 80% of pairs were in order, and changes were worse than predicting none. A melt compensates each charge and these cells don't, and the errors follow the defect's charge, by about 1 eV for each unit.", "definitions": "A level is the Fermi level at which two relaxed charges are equal in energy, whatever barrier lies between them. A vertical level keeps the atoms of its first charge, and has no attraction between electron and hole. Each method's edges are its own highest filled and lowest empty levels of the same cell with nothing added. They can be tail states, and they and the film's own traps can lie on the miscoordinated atoms that a fast quench leaves. U is the level at which a charge gains an electron less that at which it loses one. It is given only at sites where every carrier is on or beside the defect, so its mean needn't be the difference of the mean levels. A carrier counts as spread if under about half of it lies in a sphere of 15 atoms' volume. So small a cell can't hold a shallow, hydrogen-like state. A state with no unpaired electron is spin-restricted. Each method has its own state of each charge, which is the lowest that it found, except that one with a spread carrier has to be 0.7 eV lower to count, and one with a carrier trapped elsewhere 0.5 eV. Charges that weren't tried can be lower, as the film itself can trap further carriers. A bond is any contact within 0.45 Å of the covalent radii's sum that no third atom bridges at over 80°. Formation energies have the Fermi level at the method's own valence edge, and exchange atoms with orthorhombic S₈ and O₂ molecules. They leave out what the glass itself gained, where undoing the defect shows a gain. An atom's spin or share is that in its Voronoi cell.", "charges_tried": ["+2", "+1", "0", "−1"], "site": "1 of 6", "place_angstrom": [7.94, 2.31, 10.97], "bonds_of_the_O_that_was_there_in_r2scan": "Si at 1.61, Si at 1.62 Å", "the_host_cells_atoms_by_number_of_bonds_in_r2scan": {"Hf": {"5": 2, "6": 12, "7": 2, "8": 2}, "O": {"2": 36, "3": 31, "4": 5}, "Si": {"4": 17, "5": 1}}, "structure_before_relaxing_made_from_the_r2scan_host": {"lattice_angstrom": [[11.572, 0.355, 0.356], [0.357, 11.033, -0.283], [0.352, -0.285, 11.253]], "positions_angstrom": {"Hf1": [3.25, 3.2, 6.67], "Hf2": [8.77, 5.44, 6.01], "Hf3": [0.59, 6.2, 6.61], "Hf4": [2.67, 8.62, 6.15], "Hf5": [2.84, 6.57, 9.41], "Hf6": [0.67, 9.71, -0.12], "Hf7": [3.5, 2.41, 3.36], "Hf8": [0.32, 1.63, 1.77], "Hf9": [6.57, 3.13, 6.55], "Hf10": [3.47, 0.75, 0.31], "Hf11": [0.49, 3.52, 4.79], "Hf12": [5.27, 6.72, 6.67], "Hf13": [10.59, 7.65, 10.1], "Hf14": [1.68, 0.74, 9.2], "Hf15": [11.48, 4.37, 10.07], "Hf16": [1.31, 0.48, 5.88], "Hf17": [6.05, 4.79, 9.26], "Hf18": [9.54, 1.51, 6.75], "O19": [0.95, 11.45, 3.17], "O20": [2.25, 2.2, 5.0], "O21": [1.36, 9.3, 1.7], "O22": [9.23, 7.22, 6.86], "O23": [10.44, 0.63, 1.52], "O24": [2.72, 4.37, 1.02], "O25": [3.57, 7.61, -0.39], "O26": [12.03, 2.6, 9.55], "O27": [6.79, 7.86, 6.3], "O28": [2.51, 6.87, 7.48], "O29": [1.27, 7.74, 10.05], "O30": [8.77, 8.81, 4.76], "O31": [7.35, 1.3, 6.93], "O32": [4.82, 6.25, 8.56], "O33": [0.79, 5.78, 1.98], "O34": [4.19, 7.6, 5.08], "O35": [7.98, 6.93, 1.69], "O36": [8.7, 7.55, 10.51], "O37": [-0.24, 2.93, 3.08], "O38": [8.14, 6.01, 4.29], "O39": [10.87, 5.4, 5.78], "O40": [4.35, 8.7, 7.47], "O41": [11.38, 2.32, 6.17], "O42": [5.96, 10.83, 7.88], "O43": [2.33, 1.64, 7.45], "O44": [4.88, 3.63, 7.69], "O45": [1.59, -0.82, 7.57], "O46": [10.54, 9.04, 8.75], "O47": [0.63, 8.27, 6.69], "O48": [7.37, 4.51, 2.29], "O49": [1.61, 0.21, 11.35], "O50": [9.88, 5.38, 2.55], "O51": [4.13, 5.16, 5.46], "O52": [1.75, 9.58, 4.54], "O53": [8.53, -0.8, 2.84], "O54": [9.13, 0.39, 5.13], "O55": [3.86, 10.68, 9.33], "O56": [8.26, 9.83, 7.06], "O57": [7.31, 3.33, 8.68], "O58": [2.26, 4.65, 9.83], "O59": [8.8, 3.46, 6.42], "O60": [4.78, 4.02, 10.45], "O61": [3.35, 6.24, 2.9], "O62": [3.01, 2.12, 10.37], "O63": [1.59, 4.37, 6.51], "O64": [11.44, 6.11, 8.83], "O65": [4.05, 9.95, 0.64], "O66": [9.31, 1.62, 8.73], "O67": [11.15, 5.99, 11.46], "O68": [11.04, 9.53, 3.81], "O69": [12.18, 10.65, 9.55], "O70": [4.76, 1.98, 5.74], "O71": [7.08, 1.96, 2.25], "O72": [11.33, 11.1, 6.94], "O73": [7.05, 5.64, 10.69], "O74": [2.15, 4.15, 3.54], "O75": [9.59, 4.01, 9.84], "O76": [5.38, 1.24, 0.36], "O77": [3.33, -0.32, 5.83], "O78": [6.33, 10.63, 5.29], "O79": [10.3, 9.41, 0.4], "O80": [6.86, 3.3, 4.59], "O81": [6.02, 8.14, 0.68], "O82": [4.99, 3.48, 2.77], "O83": [5.7, 8.91, 9.7], "O84": [4.37, 0.65, 3.6], "O85": [2.46, 1.77, 1.84], "O86": [7.9, 0.17, 0.53], "O87": [1.85, 6.72, 5.0], "O88": [11.48, 3.96, 0.87], "O89": [6.81, 5.27, 6.91], "Si90": [6.59, 3.31, 3.01], "Si91": [7.07, 10.86, 6.71], "Si92": [3.26, 3.67, 10.72], "Si93": [2.26, 5.2, 2.3], "Si94": [9.12, -0.37, 1.41], "Si95": [0.91, 9.81, 3.16], "Si96": [11.12, 5.43, 1.56], "Si97": [4.96, 9.76, 8.54], "Si98": [8.31, 8.41, 6.26], "Si99": [9.52, 10.05, 4.04], "Si100": [4.74, 8.7, -0.11], "Si101": [7.26, 7.19, 0.26], "Si102": [11.75, 9.94, 8.05], "Si103": [6.94, 1.49, 0.7], "Si104": [8.58, 2.77, 9.56], "Si105": [3.35, 6.29, 4.53], "Si106": [4.61, 0.39, 5.17], "Si107": [8.31, 5.74, 2.7], "S108": [7.94, 2.31, 10.97]}}, "gap_in_hse06_ev": 5.88, "gap_in_r2scan_ev": 4.72, "levels": [{"charges": "+2/+1", "above_valence_edge_in_hse06_ev": 2.09, "below_conduction_edge_in_hse06_ev": 3.79, "above_valence_edge_in_r2scan_ev": 1.06}, {"charges": "+1/0", "above_valence_edge_in_hse06_ev": 1.55, "below_conduction_edge_in_hse06_ev": 4.33, "above_valence_edge_in_r2scan_ev": 0.79}, {"charges": "0/−1", "above_valence_edge_in_hse06_ev": 5.15, "below_conduction_edge_in_hse06_ev": 0.73, "above_valence_edge_in_r2scan_ev": 4.29, "notes_on_hse06": ["Here a carrier lies mainly on the film's atoms beyond the defect's first neighbours at charge −1, in a trap that the film has anyway or that the defect made."]}, {"charges": "+2/0", "above_valence_edge_in_hse06_ev": 1.82, "below_conduction_edge_in_hse06_ev": 4.06, "above_valence_edge_in_r2scan_ev": 0.93}], "vertical_levels": [{"from_charge": "+2", "to_charge": "+1", "above_valence_edge_in_hse06_ev": 5.29, "below_conduction_edge_in_hse06_ev": 0.59}, {"from_charge": "+1", "to_charge": "0", "above_valence_edge_in_hse06_ev": 2.95, "below_conduction_edge_in_hse06_ev": 2.93}, {"from_charge": "0", "to_charge": "+1", "above_valence_edge_in_hse06_ev": 0.34, "below_conduction_edge_in_hse06_ev": 5.54}], "u_by_charge_in_hse06_ev": {"+1": -0.54}, "states_in_hse06": [{"charge": "+2", "unpaired_electrons": 0, "carriers": "on or beside the defect", "lowest_of_the_charges_tried_at_fermi_levels": "below 1.82 eV", "formation_energy_in_r2scan_ev": 2.25, "correction_included_in_hse06_ev": 0.8, "bonds_of_the_added_S": "O at 1.76, Si at 2.22 Å", "new_bonds_between_anions": ["O48–S108 at 1.76 Å"], "unpaired_electrons_tried_in_either_method": [0, 2], "starts": {"HSE06": 1, "r²SCAN": 18}, "largest_force_ev_per_angstrom": 0.035, "relaxed_positions_of_atoms_that_moved_over_0.15_angstrom": {"Hf3": [0.52, 6.08, 6.72], "Hf4": [2.5, 8.56, 6.25], "Hf6": [1.15, 9.46, -0.23], "Hf7": [3.49, 2.71, 3.17], "Hf9": [6.49, 3.06, 6.75], "Hf10": [3.56, 0.96, 0.19], "Hf13": [10.58, 7.61, 10.34], "Hf14": [1.64, 0.61, 9.01], "Hf16": [1.6, 0.48, 5.62], "Hf17": [5.99, 4.93, 9.19], "Hf18": [9.65, 1.23, 6.68], "O19": [1.16, 11.41, 3.14], "O20": [2.37, 2.32, 4.88], "O21": [1.51, 9.23, 1.69], "O22": [9.15, 7.17, 6.71], "O23": [10.41, 0.86, 1.64], "O24": [2.84, 4.38, 1.18], "O25": [3.19, 8.34, -0.63], "O27": [6.76, 7.81, 6.04], "O28": [2.49, 6.73, 7.56], "O29": [1.18, 7.42, 10.09], "O30": [8.82, 8.71, 4.57], "O32": [4.93, 6.51, 8.55], "O33": [0.75, 5.85, 1.83], "O34": [4.04, 7.64, 5.12], "O35": [7.49, 6.58, 1.76], "O36": [8.74, 7.72, 11.03], "O38": [7.99, 5.84, 4.3], "O39": [10.77, 5.24, 5.85], "O41": [11.43, 2.13, 6.12], "O42": [5.95, 10.84, 7.63], "O44": [4.8, 3.7, 7.8], "O45": [1.66, -0.66, 7.3], "O46": [10.24, 8.86, 8.89], "O47": [0.57, 8.16, 6.91], "O48": [7.72, 4.06, 2.39], "O49": [1.71, 0.15, 11.19], "O53": [8.63, -0.91, 2.66], "O54": [9.15, 0.29, 5.0], "O55": [3.92, 10.84, 9.19], "O56": [8.23, 9.76, 6.85], "O57": [7.16, 3.24, 8.84], "O58": [1.97, 4.68, 10.02], "O59": [8.83, 3.49, 6.99], "O60": [4.34, 4.92, 10.35], "O61": [3.23, 6.38, 2.94], "O62": [3.32, 2.37, 10.35], "O65": [4.28, 10.22, 0.64], "O67": [10.92, 5.83, 11.47], "O69": [12.34, 10.33, 9.42], "O70": [4.9, 2.07, 5.82], "O71": [6.99, 1.68, 2.71], "O72": [11.01, 10.77, 7.08], "O73": [7.16, 5.76, 10.46], "O74": [2.05, 4.31, 3.58], "O75": [9.59, 4.15, 9.53], "O76": [5.5, 1.49, 0.46], "O77": [3.48, -0.18, 5.54], "O78": [6.45, 10.77, 5.03], "O79": [10.61, 9.59, 0.34], "O80": [7.18, 3.36, 4.87], "O81": [5.72, 7.99, 0.53], "O82": [5.21, 3.67, 3.05], "O83": [5.75, 9.09, 9.61], "O84": [4.48, 1.05, 3.49], "O86": [8.02, 0.39, 0.56], "O87": [1.73, 6.7, 5.1], "Si90": [6.67, 3.12, 3.38], "Si91": [7.1, 10.86, 6.52], "Si92": [3.18, 3.88, 10.8], "Si93": [2.18, 5.33, 2.32], "Si94": [9.3, -0.29, 1.34], "Si97": [4.96, 9.84, 8.41], "Si98": [8.27, 8.36, 6.04], "Si99": [9.58, 9.96, 3.87], "Si100": [4.69, 8.95, -0.23], "Si102": [11.41, 9.69, 8.18], "Si103": [6.97, 1.51, 1.09], "Si104": [8.78, 3.1, 8.66], "Si106": [4.76, 0.58, 4.99], "S108": [8.25, 3.21, 11.99]}}, {"charge": "+1", "unpaired_electrons": 1, "carriers": "on or beside the defect", "formation_energy_in_r2scan_ev": 3.32, "correction_included_in_hse06_ev": 0.26, "bonds_of_the_added_S": "Si at 2.19, Si at 2.20 Å", "atoms_with_most_spin": [{"atom": "S108", "spin": 0.81}], "other_minima": [{"uncorrected_energy_over_this_in_hse06_ev": 0.11, "unpaired_electrons": 1}], "unpaired_electrons_tried_in_either_method": [1], "starts": {"HSE06": 2, "r²SCAN": 20}, "largest_force_ev_per_angstrom": 0.026, "relaxed_positions_of_atoms_that_moved_over_0.15_angstrom": {"Hf6": [1.12, 9.44, -0.2], "Hf7": [3.45, 2.64, 3.22], "Hf10": [3.54, 0.92, 0.21], "Hf13": [10.56, 7.61, 10.26], "Hf16": [1.51, 0.52, 5.74], "Hf17": [6.01, 4.93, 9.18], "O19": [1.13, 11.44, 3.14], "O20": [2.35, 2.33, 4.95], "O21": [1.52, 9.25, 1.72], "O23": [10.38, 0.82, 1.61], "O25": [3.21, 8.34, -0.6], "O26": [12.0, 2.51, 9.69], "O27": [6.81, 7.83, 6.12], "O29": [1.21, 7.42, 10.08], "O32": [4.99, 6.55, 8.58], "O33": [0.73, 5.86, 1.85], "O35": [7.63, 6.79, 1.85], "O36": [8.68, 7.54, 10.81], "O38": [8.08, 5.89, 4.39], "O42": [5.97, 10.88, 7.72], "O44": [4.84, 3.76, 7.78], "O45": [1.73, -0.65, 7.4], "O46": [10.3, 8.98, 8.89], "O47": [0.62, 8.25, 6.91], "O48": [7.55, 4.28, 2.37], "O49": [1.73, 0.13, 11.25], "O53": [8.63, -0.89, 2.76], "O55": [3.92, 10.82, 9.25], "O57": [7.16, 3.25, 8.82], "O58": [1.96, 4.67, 9.91], "O60": [4.31, 4.87, 10.28], "O61": [3.23, 6.38, 2.92], "O62": [3.24, 2.33, 10.34], "O65": [4.34, 10.2, 0.67], "O67": [10.92, 5.84, 11.44], "O69": [12.35, 10.38, 9.48], "O70": [4.85, 2.02, 5.93], "O71": [6.96, 1.79, 2.48], "O72": [11.15, 10.97, 7.1], "O73": [7.12, 5.48, 10.7], "O74": [2.06, 4.29, 3.55], "O75": [9.64, 4.21, 9.27], "O76": [5.51, 1.43, 0.27], "O77": [3.41, -0.18, 5.58], "O78": [6.4, 10.72, 5.12], "O79": [10.58, 9.5, 0.4], "O81": [5.73, 7.91, 0.49], "O82": [5.05, 3.64, 2.76], "O83": [5.77, 9.09, 9.64], "O84": [4.5, 1.02, 3.56], "O89": [6.81, 5.28, 7.06], "Si92": [3.13, 3.87, 10.74], "Si93": [2.17, 5.33, 2.3], "Si94": [9.29, -0.37, 1.4], "Si100": [4.72, 8.92, -0.21], "Si101": [7.13, 7.08, 0.33], "Si102": [11.47, 9.8, 8.17], "Si103": [6.96, 1.37, 0.92], "Si104": [8.68, 2.94, 9.29], "Si106": [4.72, 0.57, 5.08], "S108": [8.7, 2.63, 11.46]}}, {"charge": "0", "unpaired_electrons": 0, "lowest_of_the_charges_tried_at_fermi_levels": "above 1.82 eV and below 5.15 eV", "formation_energy_in_r2scan_ev": 4.11, "bonds_of_the_added_S": "Si at 2.08, Si at 2.11 Å", "unpaired_electrons_tried_in_either_method": [0], "starts": {"HSE06": 1, "r²SCAN": 14}, "largest_force_ev_per_angstrom": 0.029, "relaxed_positions_of_atoms_that_moved_over_0.15_angstrom": {"O48": [7.25, 4.55, 2.44], "O64": [11.57, 6.19, 8.85], "O71": [6.95, 1.92, 2.47], "O75": [9.74, 4.18, 9.28], "O80": [6.78, 3.37, 4.71], "Si90": [6.49, 3.33, 3.14], "Si103": [6.93, 1.5, 0.89], "Si104": [8.75, 2.88, 9.37], "S108": [8.48, 2.81, 11.43]}}, {"charge": "−1", "unpaired_electrons": 1, "carriers": "some trapped elsewhere in the film", "lowest_of_the_charges_tried_at_fermi_levels": "above 5.15 eV", "formation_energy_in_r2scan_ev": 8.4, "correction_included_in_hse06_ev": 0.06, "bonds_of_the_added_S": "Si at 2.08, Si at 2.11 Å", "atoms_with_most_spin": [{"atom": "Hf1", "spin": 0.45, "from_the_added_atom_angstrom": 7.2, "bonds": "O at 2.00, O at 2.05, O at 2.10, O at 2.17, O at 2.26, O at 2.50 Å"}, {"atom": "Hf7", "spin": 0.2, "from_the_added_atom_angstrom": 5.7, "bonds": "O at 1.94, O at 1.97, O at 2.01, O at 2.07, O at 2.21 Å"}], "unpaired_electrons_tried_in_either_method": [1], "starts": {"HSE06": 3, "r²SCAN": 14}, "largest_force_ev_per_angstrom": 0.015, "relaxed_positions_of_atoms_that_moved_over_0.15_angstrom": {"O20": [2.12, 2.11, 4.95], "O35": [7.87, 6.84, 1.75], "O48": [7.42, 4.42, 2.5], "O64": [11.57, 6.18, 8.83], "O70": [4.82, 1.75, 6.11], "O71": [6.96, 1.85, 2.46], "O75": [9.72, 4.18, 9.29], "O80": [6.67, 3.27, 4.71], "O84": [4.41, 0.76, 3.76], "Si103": [6.92, 1.46, 0.87], "Si104": [8.74, 2.88, 9.37], "S108": [8.48, 2.76, 11.43]}}]}